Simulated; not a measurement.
{"formula": "AgInSbS4", "space_group": "Imma", "property": "surface energy and work function", "of": {"face": "(1 0 1)", "termination": "half a plane of Sb, with Ag at 0.75 Å beneath it as cut"}, "method": {"name": "r²SCAN on a slab", "program": "dft", "known_error": "In our r²SCAN tests, work functions were 0.2 eV too low on average and up to 0.7 (37 faces of 16 crystals), and five elements' mean surface energies within 21% of measurement; compounds' are untested."}, "notes": ["The surface stress is rough: in our test on one face of a metal, it went from 0.8 to 1.9 N/m with the mesh and the thickness.", "The cut leaves half of one plane on each side, and a face that ends in a whole plane can have very different values.", "The cut breaks 5.8 Sb–S (2.64 to 2.67 Å) and 3.9 Ag–S (2.50 Å) bonds per nm², for the two new faces together.", "The slab is bare and stoichiometric. A learned potential (PET-OMat) chose its cut and starting positions, from which r²SCAN relaxed it. A reconstruction may have been missed, and no other thickness was tried.", "The values leave out spin–orbit coupling."], "caution": "Some of these results are doubtful; see the notes after them.", "values": {"surface_energy_J_per_m2": 0.21, "work_function_eV": 5.26, "tensile_surface_stress_averaged_over_directions_N_per_m": 0.4, "outer_atoms_move_out_from_slab_middle_A": {"Sb": -0.25}}, "structure": {"cell": {"a": 7.624, "b": 7.689, "c": 11.083}, "sites": [["Ag", "4e", 0, 0.25, 0.6189], ["In", "4a", 0, 0, 0], ["Sb", "4c", 0.25, 0.25, 0.25], ["S", "8h", 0, 0.0078, 0.2414], ["S", "8i", 0.233, 0.25, 0.0117]], "relaxed_in": "r²SCAN", "starting_structure": "a calculated one from the Alexandria database", "slab": {"atoms": 56, "thickness_A": 12.6, "surface_cell": {"a": 7.75, "b": 13.35, "gamma": 89.5}}}, "ground_state": {"method": "r²SCAN", "program": "dft", "energy_above_hull_meV_per_atom": 38, "magnetic_order": "none"}, "notes_on_the_results": {"notes": ["Relaxing moves Ag atoms by up to 2.1 Å, so the values are of a face that has rearranged, and may no longer end as it was cut.", "The atoms of so soft a crystal can stay where the learned potential left them, with forces under the limit, so the outer atoms' moves are unsure."]}, "run_times": {"this_property": ["The learned potential PET-OMat, first guess at the structure, which DFT may not use (14 atoms): 8 s on 4 vCPUs (AMD EPYC).", "The learned potential PET-OMat, screening and relaxations of candidate slabs, 3 runs (at most 112 atoms): from 97 s (1 face) to 7.8 min (12 faces) on 16 vCPUs (Intel Xeon), summing to 11 min.", "r²SCAN relaxation in a fixed cell, 6 runs (cell with vacuum): from 34 s (28 atoms, 25 k-points, 6 steps) to 4.0 min (112 atoms, 9 k-points, 9 steps) on 16 vCPUs (AMD EPYC), summing to 14 min.", "r²SCAN single point, 12 runs: from 43 s (14 atoms, 800 k-points) to 3.7 min (112 atoms, 20 k-points, cell with vacuum) on 16 vCPUs (AMD EPYC), summing to 21 min.", "Together these used 12 vCPU-hours.", "These runs were for 6 cuts of its faces together."]}}